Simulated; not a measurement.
{"formula": "La2MgZrO6", "space_group": "P2_1/c", "property": "electric field gradients and quadrupole couplings", "method": {"name": "r²SCAN", "program": "dft", "known_error": "In our tests on 74 crystals, 83 quadrupole couplings of various elements lay typically 10% from the measured ones, and within 25% four times in five, though small ones can be far off."}, "notes": ["The gradients are for atoms at rest. Vzz is the tensor's principal value of largest size. A coupling is the size of eQVzz/h, for the isotope's tabulated quadrupole moment Q (Stone, IAEA, INDC(NDS)-0833, 2021). A site's number counts its element's sites in the structure's order.", "The remaining notes are on the crystal's structure and ground state.", "The gap in r²SCAN is typically 20 to 30% too narrow, by our tests."], "caution": "Some of these results are doubtful; see the notes after them.", "structure": {"cell": {"a": 5.671, "b": 5.784, "c": 9.856, "beta": 124.85}, "sites": [["La", "4e", 0.2377, 0.0435, 0.7488], ["Mg", "2a", 0, 0, 0], ["Zr", "2d", 0.5, 0, 0.5], ["O", "4e", 0.1548, 0.2035, 0.4498], ["O", "4e", 0.2432, 0.7061, 0.4471], ["O", "4e", 0.348, 0.0315, 0.2507]], "relaxed_in": "r²SCAN", "starting_structure": "a calculated one from the Alexandria database"}, "values": {"sites": {"La": {"Vzz_1e21_V_per_m2": -12.7, "asymmetry": 0.14, "Vzz_axis": "at 52° to its shortest bond (to O)", "isotope": "139La", "quadrupole_coupling_size_MHz": 63.0, "highest_NQR_line_MHz": 13.5}, "Mg": {"Vzz_1e21_V_per_m2": 0.177, "asymmetry": 0.93, "isotope": "25Mg", "quadrupole_coupling_size_MHz": 0.853, "highest_NQR_line_MHz": 0.228}, "Zr": {"Vzz_1e21_V_per_m2": -1.88, "asymmetry": 0.9, "isotope": "91Zr", "quadrupole_coupling_size_MHz": 8.01, "highest_NQR_line_MHz": 2.15}, "O1": {"Vzz_1e21_V_per_m2": 2.1, "asymmetry": 0.51, "isotope": "17O", "quadrupole_coupling_size_MHz": 1.3, "highest_NQR_line_MHz": 0.373}, "O2": {"Vzz_1e21_V_per_m2": 1.96, "asymmetry": 0.27, "isotope": "17O", "quadrupole_coupling_size_MHz": 1.22, "highest_NQR_line_MHz": 0.36}, "O3": {"Vzz_1e21_V_per_m2": 1.09, "asymmetry": 0.98, "isotope": "17O", "quadrupole_coupling_size_MHz": 0.678, "highest_NQR_line_MHz": 0.18}}}, "ground_state": {"method": "r²SCAN", "program": "dft", "energy_above_hull_meV_per_atom": 4, "magnetic_order": "none"}, "notes_on_the_results": {"notes": ["Among the atoms of La, Vzz lies along 2 different directions.", "Where the asymmetry is near 1, Vzz's sign and axis say little."]}, "run_times": {"this_property": ["r²SCAN single point with electric field gradients (20 atoms, 150 k-points): 10 s on 16 vCPUs (AMD EPYC)."]}}